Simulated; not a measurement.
{"material": "amorphous Ge₃₇As₃₀S₃₃", "nominal_atomic_percent": {"As": 30.0, "Ge": 37.0, "S": 33.0}, "how_its_cells_were_made": "A learned potential (a NEP) cooled 6 melts of about 100 atoms (starting temperature 1200 K) at 0.7 K/ps, under 0.3 GPa, and another, PET-MAD, annealed them. VASP, in r²SCAN+rVV10 without spin, then relaxed each glass's atoms and volume at 0 K. The melts were cooled under a load, which was chosen to bring six trial glasses near their measured densities. So fast a quench leaves more disorder than a real glass has, and the composition may really crystallise or unmix.", "cell": "Number 2 of 6. One cell's values scatter about the glass's.", "atoms_in_the_cell": {"As": 30, "Ge": 37, "S": 33}, "structure": {"method": "A learned potential's quench, last relaxed in r²SCAN+rVV10 by our DFT code.", "cubic_cell_side_angstrom": 13.379, "positions_angstrom": {"As": [[3.34, 9.85, 6.85], [8.98, 5.21, 5.36], [7.68, 8.87, 12.4], [12.93, 9.12, 1.13], [1.26, 12.75, 6.9], [10.26, 13.38, 1.29], [2.29, 0.08, 9.01], [1.16, 7.47, 1.9], [10.25, 11.67, 12.91], [12.22, 2.07, 8.57], [13.21, 3.25, 6.56], [3.44, 1.27, 2.39], [0.46, 2.1, 1.14], [1.7, 4.16, 3.51], [7.01, 0.76, 13.06], [12.18, 4.95, 12.17], [12.59, 0.01, 11.29], [5.83, 12.32, 8.62], [6.81, 2.28, 3.05], [11.54, 11.53, 9.2], [0.5, 11.56, 12.26], [12.47, 12.64, 2.18], [0.58, 4.42, 0.43], [5.56, 0.13, 2.87], [0.02, 9.98, 8.58], [0.69, 1.67, 10.13], [8.16, 2.57, 0.95], [3.16, 2.02, 4.73], [13.13, 5.53, 2.46], [10.27, 5.82, 0.13]], "Ge": [[4.93, 1.56, 11.72], [8.77, 7.07, 7.0], [3.08, 5.06, 12.07], [12.33, 13.2, 7.55], [9.2, 9.78, 0.75], [1.42, 8.13, 4.23], [0.99, 1.33, 5.47], [6.69, 4.42, 0.08], [5.07, 5.14, 4.68], [7.84, 12.6, 7.27], [6.63, 10.86, 10.57], [3.27, 8.15, 8.8], [8.42, 3.79, 7.22], [2.33, 12.72, 0.07], [4.7, 13.29, 5.33], [5.87, 7.93, 0.44], [2.49, 8.91, 12.5], [9.49, 7.21, 11.58], [3.6, 7.93, 5.4], [9.62, 10.89, 7.76], [1.55, 11.29, 10.05], [12.35, 10.39, 3.17], [11.63, 4.5, 4.73], [9.84, 6.34, 9.2], [11.87, 1.33, 13.23], [10.17, 9.46, 3.98], [5.98, 11.56, 0.97], [12.78, 8.21, 10.19], [8.35, 2.32, 10.92], [6.89, 8.55, 7.77], [7.86, 1.53, 6.36], [10.82, 7.93, 1.2], [5.83, 4.41, 9.76], [8.32, 12.57, 11.56], [12.37, 0.71, 4.15], [1.35, 5.12, 5.79], [5.63, 10.5, 7.03]], "S": [[11.09, 2.99, 11.92], [11.52, 2.62, 3.28], [6.25, 2.22, 9.73], [4.66, 3.53, 13.21], [3.34, 9.97, 10.41], [0.16, 7.03, 5.78], [6.59, 5.04, 7.74], [8.4, 9.64, 9.27], [9.69, 4.04, 9.08], [2.38, 12.62, 2.32], [11.05, 8.91, 11.42], [4.86, 9.44, 1.68], [0.69, 10.25, 4.57], [11.04, 13.02, 5.68], [10.32, 7.35, 3.33], [3.42, 5.43, 2.94], [1.02, 7.31, 11.45], [3.4, 5.82, 6.5], [8.49, 10.43, 2.81], [6.66, 6.12, 1.57], [12.08, 6.51, 8.89], [5.62, 7.5, 4.69], [4.35, 12.13, 12.72], [6.89, 11.52, 5.43], [7.13, 5.31, 11.4], [5.56, 7.68, 9.29], [2.03, 1.52, 12.91], [9.27, 0.4, 9.88], [5.68, 1.81, 6.25], [3.66, 4.65, 9.84], [4.24, 7.23, 12.37], [8.58, 1.49, 4.22], [10.07, 9.05, 6.27]]}}, "density": {"method": "The volume that VASP's r²SCAN+rVV10 gave after the learned potential's quench.", "known_error": "It was about 4% under the measured density in 32 chalcogenide glasses and films.", "g_per_cm3": 4.16}, "thermal_conductivity": {"method": "Calculated by the harmonic theory of Allen and Feldman, in r²SCAN+rVV10 without spin, by our plane-wave PAW DFT code. That relaxed the cell's atoms again at its volume, to 0.003 eV/Å, and found its force constants by perturbation theory, at 300 eV and Γ. They were interpolated to 4×4×4 wavevectors, with the long-ranged forces of the Born charges. A mode's diffusivity sums its couplings to the others by the heat flux, and we gave that sum's delta function a Gaussian's standard deviation of 0.55 meV, which is four spacings of the lower half of the modes. The modes have Bose–Einstein statistics, and the structure is frozen at every temperature. Anharmonicity, the long free paths of sound waves, any electrons' heat and a film's interfaces are left out.", "known_error": "It usually reads low, and it failed its check on changes. For about 35 chalcogenide glasses and films at room temperature, it gave a median of about 0.75 of the measured value, and 0.6 to 1.15 for eight in ten. Most bulk selenides read about 0.7, as did Ge₂Sb₂Te₅, the best-measured film, while one laboratory's films and two Te-rich glasses mostly read high. It followed the changes among bulk Ge–Ga–Se glasses, but among like tellurides it did worse than assuming none. Other temperatures are unchecked, and many such glasses soften or crystallise below 600 K.", "at_300_k_w_per_m_k": 0.241, "along_x_y_and_z_at_300_k_w_per_m_k": [0.214, 0.286, 0.224], "by_temperature_w_per_m_k": {"100 K": 0.202, "150 K": 0.224, "200 K": 0.233, "250 K": 0.238, "300 K": 0.241, "400 K": 0.244, "500 K": 0.246, "600 K": 0.247}}, "dielectric_response": {"method": "Perturbation theory in r²SCAN+rVV10 by our DFT code, on one shifted k-point, with the ions' part from the harmonic modes at Γ. One soft mode can dominate that part in a cell.", "known_error": "These weren't checked against measurements, and defect levels in a quenched cell's gap can inflate them. In 99 chalcogenide cells the electronic constant was a median 6% above that of a method in VASP, and the static one 9%. In this cell, the program warned that the k-points may be too few for this response.", "electronic_dielectric_constant": 11.9, "static_dielectric_constant": 19.4, "mean_born_charges_e": {"As": -0.25, "Ge": 2.14, "S": -2.17}}, "run_times": ["r²SCAN+rVV10 relaxation, perturbation theory with a field and Allen–Feldman sums in our DFT code (100 atoms): 594 s on 16 vCPUs (AMD EPYC)."]}